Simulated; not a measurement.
{"formula": "C22H14Cl2F4N6O2Zn", "space_group": "C2", "property": "Bader charges", "method": {"name": "r²SCAN+rVV10, with Bader's analysis of the density", "program": "our DFT code", "known_error": "In our tests on over 100 crystals, our DFT code's and VASP's mean charges of an element differed by 0.01 e in the median, and by about 0.3 e at most, in perchlorates, where our DFT code's match a calculation with all the electrons."}, "notes": ["Sites are numbered by element in the order of the structure's list, and are given only where an element's atoms differ by 0.05 e or more.", "A Bader charge is not an oxidation state: in a salt it's usually smaller, and in an alloy it also counts how the atoms share the space.", "Our own script averages the atoms' charges, and gives any maximum of the density on a bond between two like atoms of a non-metal or metalloid to those atoms.", "The remaining notes are on the crystal's structure and ground state.", "In a crystal of molecules, the gap in r²SCAN+rVV10 was typically 35 to 45% narrower than by G₀W₀ in our tests."], "structure": {"cell": {"a": 12.998, "b": 5.212, "c": 16.383, "beta": 99.52}, "sites": [["Zn", "2a", 0, -0.0378, 0], ["C", "4c", 0.087, 0.5049, 0.1957], ["C", "4c", 0.0914, 0.3112, 0.1384], ["C", "4c", 0.088, 0.2992, 0.8867], ["C", "4c", 0.0906, 0.4983, 0.8305], ["C", "4c", 0.1092, 0.6726, 0.6012], ["C", "4c", 0.1564, 0.8674, 0.5635], ["C", "4c", 0.1635, 0.4809, 0.6484], ["C", "4c", 0.1848, 0.6262, 0.2408], ["C", "4c", 0.18, 0.1834, 0.3786], ["C", "4c", 0.2276, 0.9884, 0.3395], ["C", "4c", 0.2351, 0.3702, 0.4265], ["O", "4c", 0.228, 0.0571, 0.7684], ["N", "4c", -0.0028, 0.2097, 0.9023], ["N", "4c", 0.0039, 0.5995, 0.7896], ["N", "4c", 0.1618, 0.8197, 0.2908], ["H", "4c", 0.0839, 0.8424, 0.2901], ["H", "4c", 0.1096, 1.0117, 0.5272], ["H", "4c", 0.1232, 0.3316, 0.6761], ["H", "4c", 0.1644, 0.2406, 0.1235], ["H", "4c", 0.1587, 0.2138, 0.9198], ["H", "4c", 0.164, 0.5785, 0.8194], ["H", "4c", 0.1936, 0.5168, 0.4547], ["Cl", "4c", 0.1523, 0.7705, 0.0189], ["F", "4c", 0.004, 0.6685, 0.5911], ["F", "4c", 0.0743, 0.1846, 0.3673]], "relaxed_in": "r²SCAN+rVV10", "starting_structure": "a measured one from the Crystallography Open Database"}, "values": {"mean_charges_e": {"Zn": 1.18, "C": 0.49, "O": -1.21, "N": -1.32, "H": 0.18, "Cl": -0.67, "F": -0.69}, "charges_of_unlike_sites_e": {"C1": 0.56, "C2": 0.56, "C3": 0.56, "C4": 0.63, "C5": 0.49, "C6": 0.03, "C7": 0.04, "C8": 1.55, "C9": 0.47, "C10": 0.47, "C11": 0.02, "N1": -1.34, "N2": -1.27, "N3": -1.35, "H1": 0.49, "H2": 0.09, "H3": 0.14, "H4": 0.13, "H5": 0.16, "H6": 0.11, "H7": 0.11}, "mean_basin_volumes_Å3": {"Zn": 12.0, "C": 9.0, "O": 18.5, "N": 14.5, "H": 5.6, "Cl": 32.7, "F": 15.3}}, "ground_state": {"method": "r²SCAN+rVV10", "program": "our DFT code", "energy_above_hull_meV_per_atom": 293, "magnetic_order": "none"}, "notes_on_the_results": {"notes": ["The remaining notes are on the crystal's structure and ground state.", "Its volume ends 9% smaller than in the measured structure from which it began. The calculation leaves out thermal and zero-point expansion."]}, "run_times": {"this_property": ["Our DFT code, r²SCAN+rVV10 single point with Bader charges (51 atoms, 80 k-points): 58 s on 16 vCPUs (Intel Xeon)."]}}